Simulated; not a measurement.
{"formula": "YbFeF6", "space_group": "R-3", "property": "refractive index and optical absorption", "method": {"name": "r²SCAN+U by independent particles, moved to HSE06's gap, without excitons, local fields, phonons or spin–orbit coupling", "program": "dft", "known_error": "In our test on PbTe, whose gap spin–orbit coupling nearly closes, this method falsely made it a solar cell of 28% efficiency."}, "notes": ["Spin–orbit coupling, which is left out, splits a partly filled f shell, and may change the gap and this spectrum markedly.", "The onsets share the error of HSE06's gap. In our tests on 44 magnetic insulators of 3d metals, HSE06 missed the measured gap, mostly an edge of absorption, by 0.7 eV on average, and was usually too wide.", "Coordinates of k are in the reciprocal axes of the conventional cell.", "The remaining notes are on the crystal's structure and ground state.", "r²SCAN binds trivalent Yb too weakly, by about 0.6 eV for each Yb atom beyond its usual error, and divalent YbCl₂ by 0.4, in our tests against measurement. It also puts Yb's filled 4f levels too high, which narrows the gap of a compound of divalent Yb or closes it.", "Beside the open 4f shell of trivalent Ce, Eu or Yb, the gap in r²SCAN+U usually opens at the 4f levels, and was 4 to 8 times too narrow in our tests on five oxides.", "With spin–orbit coupling a gap in r²SCAN+U is usually too narrow, so it needn't be nearer the real one than the gap without.", "r²SCAN+U can choose the wrong magnetic order, or give one to a crystal that really has none."], "caution": "Some of these results are doubtful; see the notes after them.", "values": {"refractive_index_at_long_wavelengths": 1.41, "electronic_permittivity": 1.99, "refractive_index_at_589_nm": 1.42, "birefringence_at_long_wavelengths": 0.002, "birefringence_at_589_nm": 0.002, "abbe_number": 100, "onset_of_direct_absorption_at_1_per_μm_eV": 5.96, "onset_above_band_gap_eV": 0.72, "onset_of_direct_absorption_at_10_per_μm_eV": 7.43, "direct_absorption_at_589_nm_per_μm": 0, "efficiency_of_an_ideal_solar_cell_0.5_μm_thick_by_direct_absorption_percent": 0.0}, "structure": {"cell": {"a": 5.509, "c": 14.025}, "sites": [["Yb", "3a", 0, 0, 0], ["Fe", "3b", 0, 0, 0.5], ["F", "18f", 0.0837, 0.3535, 0.0869]], "relaxed_in": "r²SCAN+U (U = 2.5 eV on Fe)", "starting_structure": "a calculated one from the Open Quantum Materials Database"}, "ground_state": {"method": "r²SCAN+U", "program": "dft", "energy_above_hull_meV_per_atom": 41, "magnetic_order": "ferrimagnetic", "kind_of_order_is_decided_in_this_method": false}, "notes_on_the_results": {"notes": ["Spin–orbit coupling takes much of r²SCAN+U's gap, so this spectrum, which lacks it, may be far from the real one.", "Every transition is moved up by 4.78 eV, which makes the least direct gap 5.90 eV, as in HSE06. The band gap in HSE06 is 5.24 eV, and without a phonon or the flip of a spin nothing is absorbed between the two.", "The transition across r²SCAN+U's least direct gap, at the zone-boundary point k = (0, 0, 1.5), is forbidden or nearly so: its Kane energy 2|p|²/m is under 0.01 eV. No transition at that point up to 3.0 eV higher has a mean Kane energy of 1 eV.", "Up to 13 eV, the mean ε₂, smoothed by 0.1 eV, has peaks of 0.43 at 7.5 eV, 0.48 at 8.9 eV, 1.5 at 10.2 eV and 1.8 at 12.7 eV.", "The shift exceeds the gap that it corrects, so the strength of the absorption near the edge is uncertain. Where that absorption is strong, the index is uncertain too, even at long wavelengths. In a magnet one shift for all transitions is crude, and those within an ion's own shell, which colour many such crystals, are missing. r²SCAN+U misplaces the f levels of Yb, so the transitions from or to them are unreliable.", "The remaining notes are on the crystal's structure and ground state.", "The crystal's relaxation moved far from the starting structure.", "The magnetic order is undecided, since the states that were compared may fill their orbitals differently."]}, "run_times": {"this_property": ["HSE06 single point with band energies (8 atoms, 4×4×4 k-mesh, bands at 1 k-point, spin-polarised): 71 s on 16 vCPUs (Intel Xeon).", "r²SCAN+U single point with independent-particle optics, 2 runs (8 atoms, 7×7×7 k-mesh, spin-polarised): 2.1 min (1 k-point for the optics, 22 empty bands) and 20 min (37 empty bands, k·p interpolation between the k-points) on 4 vCPUs (Intel Xeon).", "Together these used 1.8 vCPU-hours."]}}